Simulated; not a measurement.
{"formula": "SrIr2In8", "space_group": "Pbam", "property": "orbital make-up of the electronic states", "method": {"name": "r²SCAN, with Löwdin's projections of the states", "program": "our DFT code", "known_error": "In our tests on 61 crystals, our DFT code and VASP agreed within 0.05 eV on a centre and 1 point on a share nine times in ten, but another choice of orbitals often changes a share by 10 to 60% of itself, and typically moves a centre by 0.1 eV, or by 0.3 for an early metal's d and 0.7 for a metal's p."}, "notes": ["Our DFT code projects the states on free atoms' orbitals, made orthogonal by Löwdin's method, and our own script averages over energy, so counts and shares are approximate.", "A shell's centre is the mean energy of the middle 80% of its filled states, over all its element's atoms, and its marks are the means around their 10% and 90% points. Its count includes its share of the bonds, so a formally empty shell has one too.", "Energies are from the Fermi level, and states are counted down to −12 eV, or −17 for In 5s and In 5p. A shell may have gaps between its marks, so its centre is a mean and needn't be a level. Weight in a distant band can pull a mark far out, and the centre too.", "Densities of states are of both spins, and are converged to about 5%, except beside narrow peaks and in dips. Those at the Fermi level are averaged over about 0.1 eV, so beside a steep edge they take in its tail.", "The rest of the states lies in shells that aren't named, such as most elements' outer s, or in no orbital, as between the atoms. Most metals' empty p shells aren't projected on, so their neighbours' counts and shares take in part of that weight.", "The empty d shell of Sr is projected on for the shares, and not for the counts.", "The d shell of Sr is wide enough to take in part of the neighbours' states, so its weight at the Fermi level can be too high.", "These states are calculated without spin–orbit coupling, which would split In 5p and Ir 5d."], "values": {"filled_shells": {"Ir 5d": {"electrons_per_atom": 8.2, "centre_eV": -2.94, "lower_mark_eV": -4.8, "upper_mark_eV": -1.3}, "In 5s": {"electrons_per_atom": 1.1, "centre_eV": -6.01, "lower_mark_eV": -9.3, "upper_mark_eV": -2.4}, "In 5p": {"electrons_per_atom": 2.1, "centre_eV": -3.64, "lower_mark_eV": -8.0, "upper_mark_eV": -0.8}}, "states_at_the_fermi_level_per_eV_per_atom": 0.18, "mean_states_per_eV_per_atom_in_ranges_from_the_fermi_level": {"−1.5 to 0 eV": 0.38, "−0.3 to 0 eV": 0.23, "0 to 0.3 eV": 0.22, "0 to 1.5 eV": 0.36}, "shares_at_the_fermi_level_percent": {"In 5p": 54, "Ir 5d": 21, "In 5s": 14, "Sr 4d": 7, "the rest": 5}, "states_at_the_fermi_level_per_eV_per_atom_of_its_element": {"Sr 4d": 0.14, "Ir 5d": 0.21, "In 5s": 0.034, "In 5p": 0.14}}, "structure": {"cell": {"a": 13.941, "b": 16.238, "c": 4.429}, "sites": [["Sr", "4g", 0.1569, 0.1808, 0], ["Ir", "4g", 0.0344, 0.5964, 0], ["Ir", "4g", 0.1542, 0.9039, 0], ["In", "2a", 0, 0, 0], ["In", "2d", 0, 0.5, 0.5], ["In", "4g", 0.1015, 0.747, 0], ["In", "4g", 0.1594, 0.4564, 0], ["In", "4h", 0.0209, 0.8665, 0.5], ["In", "4h", 0.0504, 0.3168, 0.5], ["In", "4h", 0.1666, 0.6219, 0.5], ["In", "4h", 0.1698, 0.0112, 0.5], ["In", "4h", 0.2401, 0.8232, 0.5]], "relaxed_in": "r²SCAN", "starting_structure": "a calculated one from the Materials Project"}, "ground_state": {"method": "r²SCAN", "program": "our DFT code", "energy_above_hull_meV_per_atom": 0, "magnetic_order": "none"}, "notes_on_the_results": {"notes": ["Within 1.5 eV of the Fermi level the density of states, per eV and atom and averaged over about 0.1 eV, is highest (0.54) at the upper end of that range. Within 1.5 eV of the Fermi level it is lowest (0.18) at −0.05 eV."]}, "run_times": {"this_property": ["Our DFT code, r²SCAN single point with density of states, 2 runs (44 atoms, 72 k-points, 300-point k-mesh for the density of states): 7.4 to 13 min each on 16 vCPUs.", "Of these, the runs added for the analysis of the shells (methods run: r²SCAN) used 2.0 vCPU-hours.", "Of these, the runs added for the analysis of the Fermi level (methods run: r²SCAN) used 3.4 vCPU-hours.", "A calculation may also rest on runs that weren't added for it."]}}